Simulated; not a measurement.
{"formula": "InSn(BF4)F2", "space_group": "C2", "property": "surface energy and band edges", "of": {"face": "(1 1 -1)", "terminations": ["SnF, with InF2 at 1.19 Å beneath it as cut", "F, with F at 0.22 Å and B at 0.85 Å beneath it as cut"]}, "method": {"name": "r²SCAN+rVV10 on a slab", "program": "dft"}, "notes": ["The cut breaks 2.8 Sn–F (2.43 Å) bonds per nm², for the two new faces together.", "The slab's two sides differ, so its energy and stress are their means, and any pair of numbers is in the order of the terminations.", "The slab is bare and stoichiometric. A learned potential (PET-OMat) chose its cut.", "The values leave out spin–orbit coupling.", "The remaining notes are on the crystal's structure and ground state.", "The gap of a halide in r²SCAN+rVV10 is typically 25 to 35% too narrow, by our tests."], "caution": "Some of these results are doubtful; see the notes after them.", "values": {"mean_surface_energy_J_per_m2": null, "ionisation_energy_eV": null, "electron_affinity_eV": null}, "structure": {"cell": {"a": 6.733, "b": 13.036, "c": 5.359, "beta": 132.34}, "sites": [["In", "2a", 0, 0, 0], ["Sn", "2b", 0, 0.7475, 0.5], ["B", "2b", 0, 0.2587, 0.5], ["F", "4c", -0.0763, 0.3192, 0.2341], ["F", "4c", 0.2184, 0.6313, 0.8378], ["F", "4c", 0.2159, 0.195, 0.6059]], "relaxed_in": "r²SCAN+rVV10", "starting_structure": "a calculated one from the Alexandria database", "slab": {"atoms": 45, "thickness_A": 24.5, "surface_cell": {"a": 5.04, "b": 7.34, "gamma": 106.5}}}, "ground_state": {"method": "r²SCAN+rVV10", "program": "dft", "energy_above_hull_meV_per_atom": 79, "magnetic_order": "none"}, "notes_on_the_results": {"notes": ["As cut, the slab has an electric field inside, from a polar cut or from charge that passes between its sides, and it wasn't relaxed. Another termination of this face needn't have one. Such a field tilts a slab's levels, and makes its energy depend on its thickness. So its figures are unreliable, and none is given as a value.", "The remaining notes are on the crystal's structure and ground state.", "The crystal's relaxation moved far from the starting structure."], "on_the_method": {"known_error": "None applies, since it gives no value."}}, "run_times": {"this_property": ["The learned potential PET-OMat, first guess at the structure, which DFT may not use (9 atoms): 10 s on 4 vCPUs (AMD EPYC).", "The learned potential PET-OMat, screening and relaxations of candidate slabs, 6 runs (at most 128 atoms): from 1.9 min (1 face) to 12 min (14 faces) on 16 vCPUs (AMD EPYC), summing to 26 min.", "r²SCAN+rVV10 single point, 19 runs: from 8 s (18 atoms, 32 k-points) to 11 min (108 atoms, 30 k-points, cell with vacuum) on 16 vCPUs, summing to 32 min.", "r²SCAN+rVV10 single point, 6 runs (9 atoms): from 10 s (64 k-points) to 15 s (72 k-points) on 4 vCPUs (Intel Xeon), summing to 72 s.", "r²SCAN+rVV10 relaxation in a fixed cell, 2 runs (8 k-points, cell with vacuum): 78 s (36 atoms, 12 steps) and 3.0 min (54 atoms, 11 steps) on 16 vCPUs (Intel Xeon).", "r²SCAN+rVV10 single point with band energies (54 atoms, 8 k-points, bands at 18 k-points, cell with vacuum): 98 s on 16 vCPUs (Intel Xeon).", "r²SCAN+rVV10 single point with band energies, 2 runs (9 atoms, bands at 1 k-point): 8 s (32 k-points) and 11 s (45 k-points) on 4 vCPUs (Intel Xeon).", "HSE06 single point with band energies (9 atoms, 32 k-points, bands at 2 k-points): 14 s on 16 vCPUs (Intel Xeon).", "Together these used 17 vCPU-hours.", "These runs were for 9 cuts of its faces together."]}}